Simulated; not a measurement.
{"series": "Ir(CH2CHCH2)2* + H* → Ir(CH2CHCH2)* + CH3CHCH2*, on the clean faces of conductors", "what_changes": "the face", "about": "These values are gathered from the members' own records, and the series may have further members that aren't given here. A pair of members is compared in the methods that have both. The methods disagree on it if two put it in opposite orders, each by more than any stated margin, and it's otherwise too close to tell if one is within that margin. Signs are counted likewise. A percentage is null where the mean size is within the margin. Agreement between methods doesn't show that they're right.", "quantities": [{"quantity": "the reaction's energy, in eV", "methods_and_checks": ["Plane-wave PAW DFT. rev-vdW-DF2 made the structures and vibrations, from starts that learned potentials proposed, and r²SCAN+rVV10, optB88-vdW and RPBE are single points on those structures. optB88-vdW is close kin to rev-vdW-DF2, so their agreement shows little, and RPBE has no dispersion, so it binds large fragments too weakly. A star marks what is adsorbed. Each fragment is alone in its cell on a clean face, where a film that grows is crowded and rough. Energies are electronic, with no zero-point energy unless they say so. Against 9 binding energies of H, O and small molecules on Ru, Rh and Ir, derived from measurements, the mean absolute error was 0.33 eV (29% of the mean size) in rev-vdW-DF2, 0.49 (43%) in r²SCAN+rVV10, 0.33 (29%) in optB88-vdW and 0.29 (25%) in RPBE. In rev-vdW-DF2, all of them were too strong. RPBE's error is mostly that of NH₃ and two alkanes, which it binds too weakly or not at all. In rev-vdW-DF2, 7 differences between them of over 0.2 eV (0.61 on average) were 25% off, and 100% had the right sign. So rev-vdW-DF2 missed our pass mark (0.2 eV and 25%, with differences under 50% off and 85% right in sign). Trends between faces are barely tested. No measured case had a halogen, a precursor or a large ligand, or was on Mo or a compound. In all 26 whole reactions that were checked against tabulated enthalpies (of metal halides, carbonyls and RuO₄), all four methods put the way from the gaseous precursor to the film too far uphill, by a mean 1.6 to 1.9 eV a molecule (47% to 57% of the mean size). Their spread doesn't show this error, and how it's shared among the steps is unknown."], "members": [{"member": "Ir(100)", "rev-vdW-DF2": 0.31, "r²SCAN+rVV10": 0.41, "optB88-vdW": 0.24, "RPBE": 0.11}, {"member": "Ir(111)", "rev-vdW-DF2": 0.2, "r²SCAN+rVV10": 0.34, "optB88-vdW": 0.13, "RPBE": -0.27}, {"member": "Ir(211)", "rev-vdW-DF2": 0.11, "r²SCAN+rVV10": 0.2, "optB88-vdW": 0.03, "RPBE": -0.25}, {"member": "IrAl(110)", "note": "Ir(CH2CHCH2)2* is 0.10 eV higher in rev-vdW-DF2 in the lowest pose found with no bond past the usual limit.", "rev-vdW-DF2": -0.07, "r²SCAN+rVV10": 0.02, "optB88-vdW": -0.21, "RPBE": -0.42}, {"member": "IrSi(011)", "rev-vdW-DF2": -0.41, "r²SCAN+rVV10": -0.32, "optB88-vdW": -0.51, "RPBE": -0.69}], "agreement": {"margin": 0.05, "all methods but RPBE": {"on_each_member's_sign": {"agree": 3, "disagree": 0, "too_close_to_tell": 2}, "on_each_pair's_order": {"agree": 10, "disagree": 0}}, "all methods": {"on_each_member's_sign": {"agree": 2, "disagree": 2, "too_close_to_tell": 1}, "on_each_pair's_order": {"agree": 9, "disagree": 0, "too_close_to_tell": 1}}, "r²SCAN+rVV10 against rev-vdW-DF2": {"on_each_member's_sign": {"agree": 4, "disagree": 0, "too_close_to_tell": 1}, "on_each_pair's_order": {"agree": 10, "disagree": 0}, "mean_difference": 0.102, "mean_absolute_difference_as_percent_of_the_mean_size": 46.4, "mean_absolute_difference_in_changes_between_members_as_percent_of_their_mean_size": 6.4}, "optB88-vdW against rev-vdW-DF2": {"on_each_member's_sign": {"agree": 4, "disagree": 0, "too_close_to_tell": 1}, "on_each_pair's_order": {"agree": 10, "disagree": 0}, "mean_difference": -0.092, "mean_absolute_difference_as_percent_of_the_mean_size": 41.8, "mean_absolute_difference_in_changes_between_members_as_percent_of_their_mean_size": 9.9}, "RPBE against rev-vdW-DF2": {"on_each_member's_sign": {"agree": 3, "disagree": 2}, "on_each_pair's_order": {"agree": 9, "disagree": 0, "too_close_to_tell": 1}, "mean_difference": -0.332, "mean_absolute_difference_as_percent_of_the_mean_size": 150.9, "mean_absolute_difference_in_changes_between_members_as_percent_of_their_mean_size": 36.3}}}, {"quantity": "the barrier, as the rise from the reactants to the highest of them, the top and the products, in eV", "methods_and_checks": ["Plane-wave PAW DFT. rev-vdW-DF2 made the structures and vibrations, from starts that learned potentials proposed, and r²SCAN+rVV10, optB88-vdW and RPBE are single points on those structures. optB88-vdW is close kin to rev-vdW-DF2, so their agreement shows little, and RPBE has no dispersion, so it binds large fragments too weakly. A star marks what is adsorbed. Each fragment is alone in its cell on a clean face, where a film that grows is crowded and rough. Energies are electronic, with no zero-point energy unless they say so. Against 15 barriers of small molecules on Ru, Rh, Ir and NiAl, derived from measurements (three are those of functionals that match molecular beams, one of them RPBE), the mean absolute error was 0.41 eV (46% of the mean size) in rev-vdW-DF2, 0.50 (55%) in r²SCAN+rVV10, 0.35 (39%) in optB88-vdW and 0.16 (18%) in RPBE. On average rev-vdW-DF2 put the 7 from the gas 0.56 eV (77%) too low, the 5 splittings on the surface 0.29 eV (31%) too low and the 3 recombinations 0.28 eV (22%) too high. In rev-vdW-DF2, 29 differences between them of over 0.2 eV (0.87 on average) were 58% off, and 86% had the right sign. So rev-vdW-DF2 missed our pass mark (0.2 eV and 25%, with differences under 50% off and 85% right in sign). RPBE met it. Trends between faces are barely tested. No measured case had a halogen, a precursor or a large ligand, or was on Mo or a silicide. In all 26 whole reactions that were checked against tabulated enthalpies (of metal halides, carbonyls and RuO₄), all four methods put the way from the gaseous precursor to the film too far uphill, by a mean 1.6 to 1.9 eV a molecule (47% to 57% of the mean size). Their spread doesn't show this error, and how it's shared among the steps is unknown."], "members": [{"member": "Ir(100)", "note": "On the lowest proposed path DFT couldn't converge this step's saddle, so the barrier is only an estimate, which may be too high or too low.", "r²SCAN+rVV10": 1.38, "optB88-vdW": 1.43}, {"member": "Ir(111)", "rev-vdW-DF2": 1.2, "r²SCAN+rVV10": 1.35, "optB88-vdW": 1.19, "RPBE": 1.06}, {"member": "Ir(211)", "rev-vdW-DF2": 1.15, "r²SCAN+rVV10": 1.17, "optB88-vdW": 1.18, "RPBE": 1.19}, {"member": "IrAl(110)", "note": "Ir(CH2CHCH2)2* is 0.10 eV higher in rev-vdW-DF2 in the lowest pose found with no bond past the usual limit. ", "rev-vdW-DF2": 0.85, "r²SCAN+rVV10": 0.98, "optB88-vdW": 0.8, "RPBE": 0.78}, {"member": "IrSi(011)", "rev-vdW-DF2": 1.19, "r²SCAN+rVV10": 1.41, "optB88-vdW": 1.06, "RPBE": 0.89}]}]}